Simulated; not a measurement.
{"formula": "Sr2ZnSn3", "space_group": "Pmm2", "property": "orbital make-up of the electronic states", "method": {"name": "r²SCAN, with Löwdin's projections of the states", "program": "our DFT code", "known_error": "In our tests on 61 crystals, our DFT code and VASP agreed within 0.05 eV on a centre and 1 point on a share nine times in ten, but another choice of orbitals often changes a share by 10 to 60% of itself, and typically moves a centre by 0.1 eV, or by 0.3 for an early metal's d and 0.7 for a metal's p."}, "notes": ["Our DFT code projects the states on free atoms' orbitals, made orthogonal by Löwdin's method, and our own script averages over energy, so counts and shares are approximate.", "A shell's centre is the mean energy of the middle 80% of its filled states, over all its element's atoms, and its marks are the means around their 10% and 90% points. Its count includes its share of the bonds, so a formally empty shell has one too.", "In our tests against measurement (in arXiv:1505.05245 and arXiv:2007.11150), r²SCAN put the d states of Zn and Cd 1.6 to 3.2 eV too high.", "Energies are from the Fermi level, and states are counted down to −17 eV. A shell may have gaps between its marks, so its centre is a mean and needn't be a level. Weight in a distant band can pull a mark far out, and the centre too.", "Densities of states are of both spins, and are converged to about 5%, except beside narrow peaks and in dips. Those at the Fermi level are averaged over about 0.1 eV, so beside a steep edge they take in its tail.", "The rest of the states lies in shells that aren't named, such as most elements' outer s, or in no orbital, as between the atoms. Most metals' empty p shells aren't projected on, so their neighbours' counts and shares take in part of that weight.", "The empty d shell of Sr is projected on for the shares, and not for the counts.", "The d shell of Sr is wide enough to take in part of the neighbours' states, so its weight at the Fermi level can be too high.", "These states are calculated without spin–orbit coupling, which would split Sn 5p."], "values": {"filled_shells": {"Zn 3d": {"electrons_per_atom": 10.0, "centre_eV": -7.99, "lower_mark_eV": -8.3, "upper_mark_eV": -7.7}, "Sn 5s": {"electrons_per_atom": 1.5, "centre_eV": -7.94, "lower_mark_eV": -9.9, "upper_mark_eV": -3.7}, "Sn 5p": {"electrons_per_atom": 3.5, "centre_eV": -2.73, "lower_mark_eV": -6.5, "upper_mark_eV": -0.9}}, "states_at_the_fermi_level_per_eV_per_atom": 0.39, "mean_states_per_eV_per_atom_in_ranges_from_the_fermi_level": {"−1.5 to 0 eV": 0.36, "−0.3 to 0 eV": 0.36, "0 to 0.3 eV": 0.43, "0 to 1.5 eV": 0.48}, "shares_at_the_fermi_level_percent": {"Sr 4d": 40, "Sn 5p": 35, "Sn 5s": 10, "the rest": 14}, "states_at_the_fermi_level_per_eV_per_atom_of_its_element": {"Sr 4d": 0.47, "Zn 3d": 0.007, "Sn 5s": 0.08, "Sn 5p": 0.28}}, "structure": {"cell": {"a": 4.707, "b": 4.8, "c": 8.081}, "sites": [["Sr", "1a", 0, 0, 0], ["Sr", "1c", 0.5, 0, 0.4881], ["Zn", "1b", 0, 0.5, 0.6722], ["Sn", "1b", 0, 0.5, 0.351], ["Sn", "1d", 0.5, 0.5, 0.1564], ["Sn", "1d", 0.5, 0.5, 0.8046]], "relaxed_in": "r²SCAN", "starting_structure": "a calculated one from the Alexandria database"}, "ground_state": {"method": "r²SCAN", "program": "our DFT code", "energy_above_hull_meV_per_atom": 77, "magnetic_order": "none"}, "notes_on_the_results": {"notes": ["Within 1.5 eV of the Fermi level the density of states, per eV and atom and averaged over about 0.1 eV, is highest (0.56) at the upper end of that range. Within 1.5 eV of the Fermi level it is lowest (0.26) at −0.55 eV."]}, "run_times": {"this_property": ["Our DFT code, r²SCAN single point with density of states, 2 runs (6 atoms, 320 k-points, 1,568-point k-mesh for the density of states): 29 to 36 s each on 16 vCPUs (Intel Xeon).", "Of these, the runs added for the analysis of the shells (methods run: r²SCAN) used 7.7 vCPU-minutes.", "Of these, the runs added for the analysis of the Fermi level (methods run: r²SCAN) used 9.6 vCPU-minutes.", "A calculation may also rest on runs that weren't added for it."]}}